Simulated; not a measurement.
{"formula": "Li2Pt3Sb2", "space_group": "R3m", "property": "electric field gradients and quadrupole couplings", "method": {"name": "r²SCAN", "program": "dft", "known_error": "These runs use's own PAW data, which differ from the ground state's."}, "notes": ["The gradients are for atoms at rest. Vzz is the tensor's principal value of largest size. A coupling is the size of eQVzz/h, for the isotope's tabulated quadrupole moment Q (Stone, IAEA, INDC(NDS)-0833, 2021). A site's number counts its element's sites in the structure's order.", "Spin–orbit coupling is left out, which can move the gradients at and beside Pt and Sb. In our tests it moved some heavy elements' by next to nothing, and Bi's in Bi₂Se₃ by over half."], "structure": {"cell": {"a": 4.415, "c": 21.539}, "sites": [["Li", "3a", 0, 0, 0], ["Li", "3a", 0, 0, 0.4864], ["Pt", "3a", 0, 0, 0.123], ["Pt", "3a", 0, 0, 0.6179], ["Pt", "3a", 0, 0, 0.8684], ["Sb", "3a", 0, 0, 0.2493], ["Sb", "3a", 0, 0, 0.7417]], "relaxed_in": "r²SCAN", "starting_structure": "a calculated one from the Open Quantum Materials Database"}, "values": {"sites": {"Li1": {"Vzz_1e21_V_per_m2": -0.08, "asymmetry": 0.0, "isotope": "7Li", "quadrupole_coupling_size_MHz": 0.077, "highest_NQR_line_MHz": 0.038}, "Li2": {"Vzz_1e21_V_per_m2": 0.1, "asymmetry": 0.0, "isotope": "7Li", "quadrupole_coupling_size_MHz": 0.096, "highest_NQR_line_MHz": 0.048}, "Pt1": {"Vzz_1e21_V_per_m2": 3.17, "asymmetry": 0.0, "Vzz_axis": "along c (along its bonds to Li and Sb)"}, "Pt2": {"Vzz_1e21_V_per_m2": -3.45, "asymmetry": 0.0, "Vzz_axis": "along c (along its bonds to Li and Sb)"}, "Pt3": {"Vzz_1e21_V_per_m2": 5.85, "asymmetry": 0.0, "Vzz_axis": "along c (along its bonds to Li and Sb)"}, "Sb1": {"Vzz_1e21_V_per_m2": 2.06, "asymmetry": 0.0, "isotope": "121Sb", "quadrupole_coupling_size_MHz": 27.1, "highest_NQR_line_MHz": 8.13}, "Sb2": {"Vzz_1e21_V_per_m2": -4.85, "asymmetry": 0.0, "isotope": "121Sb", "quadrupole_coupling_size_MHz": 63.6, "highest_NQR_line_MHz": 19.1}}}, "ground_state": {"method": "r²SCAN", "program": "dft", "energy_above_hull_meV_per_atom": 57, "magnetic_order": "none"}, "notes_on_the_results": {"notes": ["By Löwdin's projections in the DFT code, Pt1's d orbitals hold 9.20 electrons, and dxy + dx²−y² − (dxz + dyz)/2 − dz² is +0.12, with z along the axis of Vzz; Pt2's d orbitals hold 9.23 electrons, and dxy + dx²−y² − (dxz + dyz)/2 − dz² is −0.08, with z along the axis of Vzz; Pt3's d orbitals hold 9.21 electrons, and dxy + dx²−y² − (dxz + dyz)/2 − dz² is +0.03, with z along the axis of Vzz. These counts move charge from anions to cations, so they compare only between sites with like neighbours, and to about 0.03 electron. A positive imbalance makes Vzz more positive, but uneven p orbitals, which aren't counted, often outweigh it.", "The gradient at Pt1, Pt2 and Pt3 is what is left of large parts that cancel.", "At Li1, Li2, Sb1 and Sb2, a coarser mesh of k-points may change the gradient by up to a quarter, or by 0.04 × 10²¹ V/m² where it is small.", "We haven't compared a gradient at Pt1, Pt2 and Pt3 with measurement, so the known error doesn't cover it."]}, "run_times": {"this_property": ["r²SCAN single point with electric field gradients (7 atoms, 4,000 k-points): 4.0 min on 4 vCPUs (Intel Xeon).", "r²SCAN single point with electric field gradients on a coarser k-mesh as a check (7 atoms, 1,728 k-points): 43 s on 4 vCPUs (Intel Xeon).", "r²SCAN single point (7 atoms, 864 k-points): 47 s on 4 vCPUs (Intel Xeon).", "Together these used 22 vCPU-minutes."]}}